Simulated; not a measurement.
{"formula": "Ca4AlN", "space_group": "Cmcm", "property": "magnetic ground state among collinear orders", "method": {"name": "r²SCAN+rVV10", "program": "dft", "known_error": "On metals with no moment on V to Ni or in an f shell in our tests, it told rightly whether a magnet has a net moment or is an antiferromagnet in 4 of 7, gave moments to 7 of 18 that have no magnetic order, and made weak magnets' moments several times too large. Its competing phases and elements may have used any of our builds. Put on one zero, their energies agreed within 0.13 meV per atom in nine of ten, but about one magnetic run in fifty ended in another state."}, "notes": ["The moments are spins alone, and a site's is that within a sphere whose radius is about 0.4 of its atom's shortest bond.", "The polarisation is averaged over about 0.1 eV.", "r²SCAN+rVV10 can give a metal moments that are too large, or that the real one lacks, and can choose the wrong order."], "caution": "Some of these results are doubtful; see the notes after them.", "values": {"magnetic_order": "ferromagnetic", "kind_of_order_is_decided_in_this_method": false, "net_moment_μB_per_formula_unit": 0.1, "magnetisation_T": 0.008, "site_moments_μB": {"Al": -0.14}, "spin_polarisation_at_fermi_level_percent": 51, "list_of_orders": [{"order": "parallel spins", "energy_meV_per_magnetic_atom": 0}, {"order": "no moments", "energy_meV_per_magnetic_atom": 52}]}, "structure": {"cell": {"a": 5.016, "b": 17.777, "c": 6.975}, "sites": [["Ca", "4a", 0, 0, 0], ["Ca", "4c", 0, 0.4143, 0.25], ["Ca", "8f", 0, 0.1825, 0.509], ["Al", "4c", 0, 0.6183, 0.25], ["N", "4c", 0, 0.906, 0.25]], "relaxed_in": "r²SCAN+rVV10", "starting_structure": "a calculated one from the Alexandria database"}, "ground_state": {"method": "r²SCAN+rVV10", "program": "dft", "energy_above_hull_meV_per_atom": 19}, "notes_on_the_results": {"notes": ["By their coarse meshes of k-points, the list's energies can be several meV off.", "In a separate calculation of its elastic constants at 0 K, a strain lowered the structure's energy, so it came out mechanically unstable. These values are for it undistorted.", "The magnetic order is undecided, since no order with opposed spins was tried. The values are for parallel spins.", "This is the lowest state found from two collinear starts. The list's distances and energies, per Al, are from rougher runs with fewer k-points, on the structure relaxed from parallel spins. With the two compared states relaxed and with the full k-points, the best other state lies 46 meV per Al higher."]}}